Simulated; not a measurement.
{"formula": "Cs2AgBiCl6", "space_group": "Fm-3m", "property": "the elastic constants, and the bulk, shear and Young's moduli", "method": {"name": "small strains, starting from the crystal as relaxed in BEEF-vdW", "program": "VASP 6.6.1", "run_in": "BEEF-vdW", "as_run": ["VASP strained the relaxed crystal, in BEEF-vdW."], "in_general": "The cell is strained slightly along each independent direction, its atoms are relaxed, and the elastic constants are read from the stresses, in the ground state's own method and magnetic order. The moduli are Hill's means for a dense polycrystal at 0 K. They say how a perfect crystal gives at first, and nothing of when it yields or breaks. Our DFT code, VASP or ABINIT gives the forces and stresses, and our own scripts fit the constants to them. Outside our DFT code they also relax the atoms, and they correct VASP's stress for its cutoff."}, "notes": ["VASP strained the relaxed crystal, in BEEF-vdW."], "values": {"bulk_modulus_in_GPa": 21, "shear_modulus_in_GPa": 8, "Young's_modulus_in_GPa": 21}, "structure": {"cell": {"a": 11.103}, "sites": [["Cs", "8c", 0.25, 0.25, 0.25], ["Ag", "4a", 0, 0, 0], ["Bi", "4b", 0.5, 0.5, 0.5], ["Cl", "24e", 0.2525, 0, 0]], "relaxed_in": "BEEF-vdW", "starting_structure": "a measured one from the Crystallography Open Database"}, "notes_on_the_results": {"notes": ["Elastic constants in GPa (atoms relaxed under strains of about 1%): C₁₁ = 30.2, C₁₂ = 16.0, C₄₄ = 8.1.", "A polycrystal, by Hill's mean: bulk modulus 20.7 GPa, shear modulus 7.7 GPa, Young's modulus 20.6 GPa, Poisson's ratio 0.33."]}, "run_times": {"this_calculation": ["The learned potential PET-OMat, finite-difference Hessian to precondition DFT's relaxation, 3 runs (10 atoms): 9 to 11 s each on 4 vCPUs (AMD EPYC), summing to 30 s.", "VASP, BEEF-vdW relaxation in a fixed cell for the elastic constants, 3 runs (10 atoms, 4×4×4 k-mesh): from 75 s (1 step) to 3.7 min (3 steps) on 16 vCPUs, summing to 8.6 min.", "Together these used 2.3 vCPU-hours."]}}